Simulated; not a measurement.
{"material": "amorphous SiO₂/largely crystalline HfO₂ with an oxide layer of 75% Sn and 25% Mo", "family": "dipole layers between amorphous silica and largely crystalline hafnia", "design": {"dopant": "Sn", "codopant": "Mo", "share": 25}, "added_cations_1e14_per_cm2": {"Mo": 1.81, "Sn": 5.44}, "method": "Learned potentials made this structure. NEP89 quenched the two films, and PET-MAD relaxed them, and then, with every mass set to 25 u, melted the middle of the stack at 5000 K, held it at 3200 K for 4.5 ps, cooled it to 1400 K in 9 ps and then to 100 K, and relaxed it. r²SCAN at 500 eV (PAW, Γ point, dipole correction) then relaxed it for up to 12 steps, towards 0.12 eV/Å. Atoms tagged 0 stayed where the potentials put them, and those tagged 2 moved as one body. The undoped stacks' and crystalline oxides' values were calculated beforehand in the DFT code, with the same PAW files. A threshold shift is the vacuum step of a blank, which is the same stack with a layer of HfO₂, less this stack's.", "check_against_measurements": "This method missed its check: for six elements, differences between mean shifts were 0.32 V off, where 0.25 was allowed and predicting no change gives 0.44. That supports a large change's direction, and not its size. The other quantities are unchecked. No measured shift was compared for Mo. No measured shift was compared for Sn.", "limits": "There is no silicon channel, gate metal or fixed charge, and the layer was put at the interface by hand. The potentials have no explicit long-range electrostatics. PET-MAD's energies favour large dipoles more than r²SCAN's do, so it probably exaggerates differences between layers. The slab's free faces can set its gap. The melt's height is fixed by an assumed volume for each oxide, which the added thickness mostly repeats.", "note": "This is one small glass. Its step scatters from glass to glass by 0.6 to 1.2 V, depending on the layer, so only the mean of many is a prediction. A state's shares are as the DFT code divides it among the atoms, and another division would give other shares.", "zero_of_the_shifts": "The blank only adds HfO₂ to HfO₂, which should shift nothing, yet its vacuum step lies 0.26 ± 0.05 V from that of the stack with no layer, for an unknown cause. So the zero of these shifts is unsure by about that much, and those from the blank were mostly more negative than the measured ones. This layer's mean shift is negative from the blank and positive from the stack with no layer, so the calculation doesn't show which way it moves a threshold.", "threshold_shift_of_all_cells_V": {"mean": -0.128, "standard_error": 0.074, "cells": 120, "mean_from_the_stack_with_no_layer": 0.146}, "r2SCAN": {"vacuum_step_hafnia_less_silica_eV": -0.925, "slab_gap_eV": 3.063, "highest_filled_state_shares": {"Si": 0.0, "O": 0.95, "Hf": 0.04, "Sn": 0.0, "Mo": 0.0}, "lowest_empty_state_shares": {"Si": 0.03, "O": 0.57, "Hf": 0.03, "Sn": 0.33, "Mo": 0.04}, "threshold_shift_V": -0.447, "largest_force_left_eV_per_angstrom": 0.12, "dopants": {"Mo": {"effective_coordination_number": 3.86, "oxygen_bond_angstrom": 1.761, "share_of_its_oxygens_on_Si": 0.12, "share_of_its_oxygens_on_Hf": 0.38}, "Sn": {"effective_coordination_number": 4.87, "oxygen_bond_angstrom": 2.016, "share_of_its_oxygens_on_Si": 0.21, "share_of_its_oxygens_on_Hf": 0.58}}, "Si_O_Si_bridges": 43, "oxygens_on_one_Si": 10, "O_O_bonds": 0}, "structure_from_the_learned_potentials": {"cell_angstrom": [10.5, 10.5, 30.0], "elements": "Si Si Si O Si O Si O O O O Si Si Si Si O O Si O Si Si O O Si O Si O O Si O O Si O Si O Si Si O Si Si Si O O O O O O O O Si O O O O Si O O O O O O O O O O O O O O O O O O Hf Hf O O O O O O O O O Hf O O O O O O O O Hf O O O Hf O Hf O O Hf O Hf Hf Hf O O O Hf O O Hf Hf O O Hf O O Hf Hf O O O Hf Hf O O Hf Hf O Hf O O O O Hf Hf O O Hf O O Sn Sn O O O Mo O O O Sn O O O Sn O O O O Mo Sn Sn O O O O O", "tags": "10111100011101110101110110100110100001000111000001010100100100000101011121111211211122212221211122121122112222222211222211212111121121211212122111111111111111111111111111", "positions_angstrom": [[3.343, 5.698, 11.395], [4.583, 10.281, 6.318], [5.603, 7.51, 11.3], [2.804, 0.737, 9.974], [10.16, 8.806, 12.048], [6.306, 3.386, 11.321], [7.96, 3.932, 8.703], [3.571, 0.845, 5.56], [2.392, 4.998, 7.822], [7.837, 6.298, 15.144], [5.828, 6.845, 9.851], [8.348, 6.545, 11.97], [2.43, 1.911, 6.077], [2.788, 1.108, 11.538], [4.868, 3.037, 10.681], [5.154, 6.58, 15.026], [4.439, 0.126, 7.92], [9.499, 2.32, 16.327], [9.932, 1.533, 7.576], [7.89, 3.648, 11.641], [8.528, 0.837, 11.536], [4.58, 6.521, 12.097], [4.771, 2.489, 9.098], [2.128, 9.525, 13.63], [3.84, 4.244, 10.859], [3.667, 1.329, 8.722], [2.989, 6.483, 10.02], [2.744, 3.464, 5.648], [8.448, 7.494, 6.874], [1.455, 3.407, 14.546], [3.143, 10.383, 12.588], [3.612, 7.319, 6.605], [2.407, 5.656, 12.688], [7.721, 10.218, 6.136], [0.664, 5.128, 5.956], [2.115, 6.365, 8.653], [6.062, 6.389, 8.343], [6.997, 0.473, 11.712], [2.249, 4.91, 6.197], [8.604, 1.15, 8.43], [9.87, 1.815, 5.972], [4.274, 1.837, 11.662], [10.261, 8.596, 10.448], [8.747, 6.498, 10.393], [9.361, 3.34, 5.635], [0.924, 1.578, 5.507], [7.606, 2.42, 8.245], [9.434, 7.773, 8.152], [8.337, 8.736, 5.834], [9.905, 7.279, 9.576], [4.711, 6.505, 7.483], [1.427, 1.808, 12.002], [7.852, 10.403, 7.749], [9.516, 10.295, 12.323], [9.651, 4.77, 6.378], [9.295, 4.494, 7.951], [0.635, 6.306, 9.28], [6.132, 10.405, 5.791], [3.072, 6.178, 5.548], [8.208, 4.997, 12.492], [4.128, 8.732, 6.018], [7.008, 7.414, 7.568], [8.808, 6.131, 6.044], [6.715, 4.896, 8.333], [2.352, 7.602, 7.614], [9.42, 7.513, 12.708], [8.712, 0.802, 5.393], [1.928, 4.041, 18.382], [2.51, 1.845, 7.704], [8.959, 0.875, 9.976], [5.073, 9.0, 11.265], [8.51, 3.884, 10.194], [8.669, 1.63, 24.534], [3.049, 10.462, 20.414], [8.343, 10.297, 20.483], [9.452, 1.796, 14.803], [5.9, 9.201, 14.006], [8.638, 3.381, 22.579], [6.19, 4.96, 17.098], [9.727, 6.775, 18.956], [0.984, 8.616, 24.607], [9.934, 3.481, 19.099], [4.569, 5.148, 20.905], [2.022, 5.118, 20.749], [4.793, 5.118, 23.064], [8.672, 8.623, 24.543], [8.636, 10.37, 22.587], [7.238, 1.575, 20.774], [5.913, 3.372, 22.767], [3.423, 1.623, 24.546], [8.641, 6.881, 22.578], [9.293, 9.581, 18.678], [0.668, 6.875, 22.778], [3.157, 6.924, 20.454], [4.434, 10.371, 19.04], [1.704, 6.936, 18.935], [3.424, 8.614, 24.534], [7.382, 6.872, 24.16], [4.477, 1.664, 20.935], [10.049, 5.127, 23.065], [4.502, 8.59, 20.93], [5.033, 1.289, 14.234], [7.377, 3.376, 24.16], [3.389, 6.852, 22.586], [5.855, 5.124, 19.212], [5.717, 8.544, 19.208], [10.049, 8.622, 23.077], [3.383, 10.375, 22.589], [3.384, 3.363, 22.58], [3.422, 5.11, 24.54], [10.049, 1.624, 23.072], [0.982, 1.625, 24.602], [0.979, 5.124, 24.598], [7.38, 10.374, 24.168], [5.394, 10.408, 12.675], [6.565, 3.723, 14.615], [0.661, 3.374, 22.781], [2.133, 10.37, 24.177], [6.233, 8.62, 24.591], [0.662, 10.372, 22.794], [8.378, 3.34, 20.471], [3.318, 6.496, 14.359], [6.228, 5.123, 24.589], [5.938, 1.515, 17.078], [8.669, 5.131, 24.531], [3.236, 3.495, 20.433], [5.782, 1.668, 19.277], [9.777, 1.412, 20.661], [1.352, 10.384, 18.905], [2.132, 6.866, 24.171], [8.334, 6.844, 20.464], [3.324, 0.756, 16.411], [4.792, 1.624, 23.07], [9.791, 8.62, 20.963], [6.23, 1.629, 24.593], [7.263, 5.093, 20.726], [7.198, 8.609, 20.709], [4.8, 8.618, 23.067], [0.486, 8.537, 19.329], [5.908, 10.373, 22.783], [8.848, 3.83, 16.379], [2.133, 3.37, 24.168], [5.914, 6.868, 22.769], [4.491, 6.864, 18.957], [0.488, 1.723, 18.979], [6.57, 7.95, 15.336], [2.959, 8.43, 14.409], [3.929, 3.418, 16.017], [0.561, 2.33, 16.92], [7.305, 4.713, 15.779], [8.695, 2.341, 12.213], [9.753, 5.159, 20.976], [1.351, 0.113, 14.501], [7.942, 9.995, 17.202], [2.031, 1.871, 20.269], [4.542, 3.378, 18.951], [6.177, 8.792, 17.139], [2.016, 3.915, 16.379], [6.948, 10.425, 18.937], [2.014, 8.695, 20.693], [8.788, 1.322, 17.365], [8.292, 9.045, 15.552], [4.598, 1.735, 15.902], [0.546, 5.247, 19.349], [0.649, 1.812, 13.834], [6.971, 7.339, 12.146], [6.971, 6.854, 18.955], [7.027, 3.333, 18.992], [1.146, 8.785, 12.607], [2.259, 5.771, 15.806]]}, "structure_after_r2SCAN": {"cell_angstrom": [10.5, 10.5, 30.0], "elements": "Si Si Si O Si O Si O O O O Si Si Si Si O O Si O Si Si O O Si O Si O O Si O O Si O Si O Si Si O Si Si Si O O O O O O O O Si O O O O Si O O O O O O O O O O O O O O O O O O Hf Hf O O O O O O O O O Hf O O O O O O O O Hf O O O Hf O Hf O O Hf O Hf Hf Hf O O O Hf O O Hf Hf O O Hf O O Hf Hf O O O Hf Hf O O Hf Hf O Hf O O O O Hf Hf O O Hf O O Sn Sn O O O Mo O O O Sn O O O Sn O O O O Mo Sn Sn O O O O O", "tags": "10111100011101110101110110100110100001000111000001010100100100000101011121111211211122212221211122121122112222222211222211212111121121211212122111111111111111111111111111", "positions_angstrom": [[3.365, 5.694, 11.398], [4.583, 10.281, 6.318], [5.629, 7.519, 11.299], [2.843, 0.736, 9.994], [10.226, 8.805, 12.036], [6.372, 3.341, 11.313], [7.96, 3.932, 8.703], [3.571, 0.845, 5.56], [2.392, 4.998, 7.822], [7.895, 6.246, 15.226], [5.829, 6.828, 9.857], [8.38, 6.547, 11.972], [2.43, 1.911, 6.077], [2.858, 1.085, 11.564], [4.92, 3.024, 10.686], [5.222, 6.533, 15.027], [4.439, 0.126, 7.92], [9.576, 2.235, 16.379], [9.932, 1.533, 7.576], [7.95, 3.643, 11.64], [8.598, 0.844, 11.556], [4.554, 6.588, 12.104], [4.771, 2.489, 9.098], [2.199, 9.478, 13.626], [3.948, 4.272, 10.87], [3.667, 1.329, 8.722], [2.981, 6.468, 10.025], [2.744, 3.464, 5.648], [8.448, 7.494, 6.874], [1.532, 3.336, 14.607], [3.219, 10.344, 12.597], [3.612, 7.319, 6.605], [2.444, 5.584, 12.697], [7.721, 10.218, 6.136], [0.664, 5.128, 5.956], [2.115, 6.365, 8.653], [6.062, 6.389, 8.343], [7.087, 0.461, 11.82], [2.249, 4.91, 6.197], [8.604, 1.15, 8.43], [9.87, 1.815, 5.972], [4.328, 1.836, 11.681], [10.315, 8.59, 10.438], [8.758, 6.519, 10.392], [9.361, 3.34, 5.635], [0.924, 1.578, 5.507], [7.606, 2.42, 8.245], [9.434, 7.773, 8.152], [8.337, 8.736, 5.834], [9.92, 7.282, 9.57], [4.711, 6.505, 7.483], [1.506, 1.783, 12.054], [7.852, 10.403, 7.749], [9.623, 10.31, 12.308], [9.651, 4.77, 6.378], [9.295, 4.494, 7.951], [0.633, 6.293, 9.268], [6.132, 10.405, 5.791], [3.072, 6.178, 5.548], [8.255, 4.998, 12.487], [4.128, 8.732, 6.018], [7.008, 7.414, 7.568], [8.808, 6.131, 6.044], [6.715, 4.896, 8.333], [2.352, 7.602, 7.614], [9.444, 7.537, 12.697], [8.712, 0.802, 5.393], [1.976, 4.029, 18.397], [2.51, 1.845, 7.704], [8.952, 0.867, 9.976], [5.165, 9.03, 11.254], [8.539, 3.89, 10.183], [8.704, 1.525, 24.603], [3.094, 10.361, 20.478], [8.384, 10.192, 20.558], [9.528, 1.727, 14.847], [5.958, 9.124, 14.019], [8.674, 3.276, 22.649], [6.252, 4.858, 17.151], [9.773, 6.669, 19.024], [1.019, 8.511, 24.677], [10.006, 3.367, 19.184], [4.612, 5.048, 20.967], [2.06, 5.001, 20.818], [4.828, 5.013, 23.133], [8.708, 8.517, 24.613], [8.671, 10.264, 22.657], [7.282, 1.474, 20.845], [5.948, 3.266, 22.837], [3.458, 1.517, 24.615], [8.677, 6.775, 22.648], [9.325, 9.473, 18.731], [0.704, 6.769, 22.848], [3.2, 6.825, 20.521], [4.48, 10.27, 19.111], [1.749, 6.834, 19.019], [3.46, 8.508, 24.603], [7.418, 6.766, 24.23], [4.514, 1.56, 21.003], [10.084, 5.021, 23.134], [4.538, 8.49, 20.988], [5.078, 1.223, 14.29], [7.412, 3.271, 24.229], [3.425, 6.746, 22.655], [5.905, 5.02, 19.281], [5.76, 8.436, 19.28], [10.084, 8.516, 23.146], [3.418, 10.27, 22.658], [3.419, 3.257, 22.65], [3.458, 5.004, 24.609], [10.085, 1.518, 23.142], [1.017, 1.519, 24.672], [1.015, 5.019, 24.667], [7.416, 10.268, 24.237], [5.469, 10.378, 12.73], [6.657, 3.674, 14.653], [0.696, 3.268, 22.851], [2.169, 10.264, 24.247], [6.269, 8.514, 24.661], [0.697, 10.266, 22.863], [8.426, 3.242, 20.54], [3.392, 6.447, 14.345], [6.263, 5.017, 24.659], [5.994, 1.388, 17.147], [8.705, 5.025, 24.6], [3.293, 3.395, 20.522], [5.832, 1.572, 19.358], [9.829, 1.296, 20.722], [1.4, 10.289, 18.964], [2.168, 6.76, 24.24], [8.379, 6.745, 20.532], [3.408, 0.548, 16.464], [4.827, 1.518, 23.139], [9.834, 8.52, 21.02], [6.265, 1.524, 24.662], [7.307, 4.988, 20.788], [7.234, 8.514, 20.772], [4.836, 8.512, 23.137], [0.53, 8.439, 19.378], [5.943, 10.267, 22.853], [8.928, 3.75, 16.423], [2.168, 3.264, 24.238], [5.95, 6.763, 22.838], [4.536, 6.76, 19.024], [0.516, 1.6, 19.036], [6.637, 7.894, 15.376], [3.018, 8.373, 14.403], [3.952, 3.256, 16.12], [0.632, 2.238, 16.982], [7.383, 4.642, 15.843], [8.783, 2.354, 12.205], [9.795, 5.053, 21.038], [1.43, 0.054, 14.519], [7.98, 9.92, 17.278], [2.077, 1.786, 20.282], [4.59, 3.271, 19.023], [6.244, 8.686, 17.195], [2.074, 3.881, 16.426], [6.996, 10.332, 19.004], [2.053, 8.6, 20.748], [8.853, 1.238, 17.407], [8.324, 9.035, 15.59], [4.642, 1.59, 15.983], [0.592, 5.149, 19.422], [0.722, 1.757, 13.88], [6.981, 7.294, 12.157], [7.02, 6.75, 19.022], [7.086, 3.229, 19.055], [1.214, 8.75, 12.593], [2.351, 5.713, 15.799]]}, "run_times": ["melt and quench of 2 cells with the learned potential PET-MAD, 64 runs (170 atoms): 3,435 to 5,877 s each on 4 vCPUs (AMD EPYC, Intel Xeon).", "r²SCAN relaxation, 128 runs (170 atoms): 149 to 1,060 s each on 16 vCPUs (AMD EPYC, Intel Xeon).", "HSE06 single point, 3 runs (170 atoms): 478 to 799 s each on 16 vCPUs (AMD EPYC, Intel Xeon)."]}